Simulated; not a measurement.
{"formula": "NaNb3O8", "space_group": "Ibam", "property": "lattice thermal conductivity", "of": {"temperature_K": 600}, "method": {"name": "the phonons' Boltzmann equation by relaxation times, with three-phonon and isotope scattering, and wave-like tunnelling between branches, on forces from r²SCAN", "program": "The DFT code and phono3py 4.13, with our own scripts for the force constants", "known_error": "In our tests near 300 K, some in PBEsol, crystals that were too anharmonic for this method or had imaginary modes came out at 0.3 to 4 times the measured value."}, "notes": ["An element's sites are numbered in the order in which the structure lists them.", "Wavevectors q are in the reciprocal axes of the conventional cell.", "The remaining notes are on the crystal's structure and ground state.", "A real form can lie above another if it is made at high pressure or temperature. DFT can also misrank two forms, as r²SCAN puts rutile above anatase, and hcp Co above bcc.", "The gap in r²SCAN is typically 20 to 30% too narrow, by our tests."], "caution": "Some of these results are doubtful; see the notes after them.", "structure": {"cell": {"a": 7.35, "b": 10.272, "c": 7.089}, "sites": [["Na", "4a", 0, 0, 0.25], ["Nb", "4b", 0.5, 0, 0.25], ["Nb", "8j", 0.2467, 0.2371, 0], ["O", "8j", 0.0183, 0.1653, 0], ["O", "8j", 0.1038, 0.5789, 0], ["O", "16k", 0.1992, 0.3619, 0.1995]], "relaxed_in": "r²SCAN", "starting_structure": "a measured one from the Crystallography Open Database"}, "values": {"conductivity_W_per_m_K": null}, "ground_state": {"method": "r²SCAN", "program": "dft", "energy_above_hull_meV_per_atom": 13, "magnetic_order": "none"}, "notes_on_the_results": {"notes": ["The conductivity isn't settled, since the fitted force constants give imaginary phonons, among them a long sound wave of 4i cm⁻¹ at q = (0, 1/6, 0) (in the Brillouin zone of Ibam), moving the atoms mostly along c, with 64% of its kinetic energy on Nb (42% on Nb2 and 22% on Nb1) and 31% on O (16% on O3), which may be the fit's error or a real instability.", "With the imaginary modes simply left out, phono3py gives 2.1 W/(m K) at 600 K, as a mean over directions, with principal values from 2.0 to 2.1. That is by relaxation times and tunnelling, and without four-phonon scattering. It may be far off, and counts as no value. In our test in DFT, five real crystals with modes of up to 110i cm⁻¹ came out at 0.3 to 1.9 times their measured conductivities.", "A separate calculation of its harmonic spectrum, by frozen waves, found no imaginary mode at its own wavevectors.", "The remaining notes are on the crystal's structure and ground state.", "The crystal lies 13 meV per atom above another structure of this formula, one built by analogy with a form of LiNb₃O₈, in space group P2_1/c."]}, "run_times": {"this_property": ["Drawing of randomly displaced supercells: 2 s on 4 vCPUs (AMD EPYC).", "r²SCAN single point, 48 runs: from 9 s (120 atoms, 2 k-points) to 30 s (120 atoms, 2×2×2 k-mesh) on 16 vCPUs (AMD EPYC), summing to 12 min.", "r²SCAN single point, 14 runs: from 24 s to 28 s (both of those: 72 atoms, 4 k-points) on 4 vCPUs (AMD EPYC), summing to 5.9 min.", "r²SCAN DFPT permittivity and Born charges with their ground state (24 atoms, 72 k-points, further k-points of its own for the field's response): 19 s on 16 vCPUs (AMD EPYC).", "phono3py, harmonic phonons, after a fit of force constants to given forces (24 atoms, 250 q-points): 80 s on 16 vCPUs (AMD EPYC).", "phono3py, phonon Boltzmann transport by relaxation times with three-phonon scattering, after a fit of force constants to given forces (24 atoms, 250 q-points): 3.7 min on 16 vCPUs (AMD EPYC).", "Together these used 4.9 vCPU-hours."]}}